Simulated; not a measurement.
{"formula": "C13H20BrNO4", "space_group": "P-1", "property": "effective masses", "method": {"name": "r²SCAN+rVV10 without spin–orbit coupling or phonons, as the bare bands' conductivity masses, averaged over each edge's carriers at 300 K", "program": "The DFT code and BoltzTraP2 26.3.1"}, "notes": ["A carrier's mass is the harmonic mean over directions.", "The distance to the next band is the least at one k-point, among the states within 0.1 eV of the edge.", "A density-of-states mass gives the effective density of states at 300 K, and can lie under the conductivity mass where a band isn't parabolic.", "Values are capped at 50 mₑ. A heavier mass is only rough, and the interpolation's noise can make it far too light.", "Coordinates of k are in the reciprocal axes of the conventional cell.", "The remaining notes are on the crystal's structure and ground state.", "In a crystal of molecules, the gap in r²SCAN+rVV10 was typically 35 to 45% narrower than by G₀W₀ in our tests."], "structure": {"cell": {"a": 8.654, "b": 9.003, "c": 10.426, "alpha": 103.79, "beta": 112.41, "gamma": 102.16}, "sites": [["C", "2i", 0.0247, 0.4155, 0.2093], ["C", "2i", 0.0544, 0.532, 0.3488], ["C", "2i", 0.1266, 0.0231, 0.9001], ["C", "2i", 0.1397, 0.3376, 0.5811], ["C", "2i", 0.1467, 0.6386, 0.8875], ["C", "2i", 0.2511, 0.5667, 0.8214], ["C", "2i", 0.2578, 0.0478, 0.5583], ["C", "2i", 0.2958, 0.1013, 0.0434], ["C", "2i", 0.3609, 0.234, 0.4373], ["C", "2i", 0.3673, 0.2153, 0.58], ["C", "2i", 0.3956, 0.6953, 0.814], ["C", "2i", 0.4432, 0.7375, 0.3021], ["C", "2i", 0.446, 0.2144, 0.0344], ["H", "2i", 0.0253, 0.9358, 0.9074], ["H", "2i", 0.1309, 0.3828, 0.1933], ["H", "2i", 0.1214, 0.0124, 0.4747], ["H", "2i", 0.1452, 0.9663, 0.8053], ["H", "2i", 0.2071, 0.726, 0.9987], ["H", "2i", 0.2243, 0.1967, 0.3528], ["H", "2i", 0.2465, 0.7556, 0.6549], ["H", "2i", 0.2597, 0.044, 0.6626], ["H", "2i", 0.27, 0.1665, 0.1319], ["H", "2i", 0.3152, 0.4954, 0.8825], ["H", "2i", 0.3148, 0.9584, 0.5229], ["H", "2i", 0.3378, 0.0036, 0.0756], ["H", "2i", 0.3666, 0.6143, 0.2821], ["H", "2i", 0.379, 0.8195, 0.3377], ["H", "2i", 0.3991, 0.3027, -0.012], ["H", "2i", 0.4308, 0.3596, 0.4572], ["H", "2i", 0.4282, 0.1583, 0.3972], ["H", "2i", 0.4392, 0.6282, 0.7396], ["H", "2i", 0.4433, 0.745, 0.1993], ["H", "2i", 0.4845, 0.1428, 0.9585], ["O", "2i", 0.0272, 0.2488, 0.458], ["O", "2i", 0.1945, 0.6067, 0.4606], ["O", "2i", 0.3047, 0.3376, 0.6502], ["O", "2i", 0.3295, 0.8095, 0.76], ["N", "2i", 0.1129, 0.4576, 0.6739], ["Br", "2i", 0.017, 0.1873, 0.8498]], "relaxed_in": "r²SCAN+rVV10", "starting_structure": "a measured one from the Crystallography Open Database"}, "values": {"electron_mass_mₑ": 7.4, "electron_masses_by_direction_mₑ": {"at 11° from c": 3.7, "at 22° from [1−10]": 9.9, "at 15° from the normal to the bc plane": 29}, "electron_density_of_states_mass_mₑ": 5.8, "effective_density_of_conduction_states_at_300_K_per_cm3": 3.5e+20, "conduction_bottom_at": "zone-boundary point k = (−0.5, 0.5, 0.5)", "distance_to_the_next_conduction_band_eV": 0.19, "hole_mass_mₑ": 22, "hole_masses_by_direction_mₑ": {"at 5° from b": 13, "at 8° from the normal to the ab plane": 21, "at 19° from a": "over 50"}, "hole_density_of_states_mass_mₑ": 10, "effective_density_of_valence_states_at_300_K_per_cm3": 8.4e+20, "valence_top_at": "zone-boundary point k = (0, 0, 0.5)", "distance_to_the_next_valence_band_eV": 0.07}, "ground_state": {"method": "r²SCAN+rVV10", "program": "dft", "energy_above_hull_meV_per_atom": 176, "magnetic_order": "none"}, "notes_on_the_results": {"notes": ["Holes, whose edge lies at the zone-boundary point k = (0, 0, 0.5): 13.0 mₑ at 5° from b, 21.4 at 8° from the normal to the ab plane and 100 at 19° from a, with a harmonic mean of 22.4. Their density-of-states mass, with all bands and valleys, is 10.4 mₑ. At the edge's own wavevector, the next band lies 0.13 eV lower. Among the states within 0.1 eV of the edge, that vertical distance falls to about 0.07 eV."], "on_the_method": {"known_error": "We have no test on crystals of molecules or on bands as narrow as its electrons' and holes', whose masses depend strongly on the functional, and whose real carriers often hop as small polarons."}}, "run_times": {"this_property": ["r²SCAN+rVV10 single point with band energies, 4 runs (78 atoms, 18 k-points): from 36 s (bands at 42 k-points) to 83 s (bands at 320 k-points) on 16 vCPUs, summing to 4.2 min.", "BoltzTraP2, band interpolation and Boltzmann transport (78 atoms, 6 bands, 288 irreducible k-points): 3 s on 4 vCPUs (AMD EPYC).", "Together these used 68 vCPU-minutes."]}}